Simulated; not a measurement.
{"formula": "Zn2TiWO6", "space_group": "R3", "property": "relaxed structure and formation energy", "method": {"name": "r²SCAN+U (U = 1.4 eV on Ti and 3 eV on W)", "program": "dft", "known_error": "On oxides and halides with a U in our tests, it missed measured formation enthalpies by 0.03 eV per atom and volumes by 1% on average. Its competing phases and elements may have used any of our builds. Put on one zero, their energies agreed within 0.13 meV per atom in nine of ten, but about one magnetic run in fifty ended in another state."}, "notes": ["The values with spin–orbit coupling rest on a further run, with no atom moved and the spins started along c. All the others leave it out.", "The hull is built from a list of measured and predicted phases of these elements, in the same method. Most of those were relaxed by a learned potential and then loosely by DFT, which in a few left the potential's cell as it was.", "The energies of the metals with a U, and of O₂, F₂ and Cl₂, each have a shift that is fitted to measured formation enthalpies.", "A label such as Zn1 counts that element's sites, in the structure's order.", "The formation energy is relative to hcp Zn, Ti's fitted energy, W's fitted energy and O₂'s fitted energy.", "Its gap is called direct or indirect in the zone of the magnetic cell, which is twice as large as the crystal's primitive cell and folds its bands.", "The formation energy isn't corrected for spin–orbit coupling.", "The gap in r²SCAN+U may be too narrow, but a U on Mo or W can also open a gap in a crystal that is really a metal.", "The magnetic orders were compared without spin–orbit coupling, which is strong on W, and can change which is lowest.", "r²SCAN+U can choose the wrong magnetic order, or give one to a crystal that really has none."], "caution": "Some of these results are doubtful; see the notes after them.", "structure": {"cell": {"a": 5.163, "c": 13.886}, "sites": [["Zn", "3a", 0, 0, 0], ["Zn", "3a", 0, 0, 0.4885], ["Ti", "3a", 0, 0, 0.2184], ["W", "3a", 0, 0, 0.715], ["O", "9b", -0.0036, 0.6303, 0.9573], ["O", "9b", 0.0438, 0.3509, 0.793]], "relaxed_in": "r²SCAN+U (U = 1.4 eV on Ti and 3 eV on W)", "before_relaxation": {"source": "a calculated one from the Alexandria database", "space_group": "R3", "cell": {"a": 5.241, "c": 14.091}, "sites": [["Zn", "3a", 0, 0, 0], ["Zn", "3a", 0, 0, 0.4837], ["Ti", "3a", 0, 0, 0.218], ["W", "3a", 0, 0, 0.7131], ["O", "9b", 0.001, 0.6323, 0.956], ["O", "9b", 0.0453, 0.3529, 0.7921]]}}, "values": {"formation_energy_eV_per_atom": -2.206, "energy_above_hull_meV_per_atom": 81, "band_gap_eV": 1.16, "gap_is_direct": false, "least_direct_gap_eV": 1.25, "density_g_per_cm3": 7.12, "volume_Å3_per_atom": 10.69, "magnetic_order": "antiferromagnetic", "kind_of_order_is_decided_in_this_method": true, "net_moment_μB_per_formula_unit": 0.0, "band_gap_with_spin_orbit_eV": 1.14, "dimensions_of_bonding": 3, "is_polar": true, "nearest_neighbours_Å": {"Ti–O": 1.93, "Zn–O": 1.94, "W–O": 2.02}, "neighbours": {"Zn1": "6 O (3 at 1.99 and 3 at 2.35 Å) [ZnO₆ octahedron, uneven bonds, angles 70 to 112°]", "Zn2": "6 O (3 at 1.94 and 3 at 2.49 Å) [ZnO₆ octahedron, uneven bonds, angles 69 to 116°]", "Ti": "6 O (3 at 1.93 and 3 at 2.02 Å) [TiO₆ octahedron, angles 84 to 96°]", "W": "6 O (3 at 2.02 and 3 at 2.06 Å) [WO₆ octahedron, angles 86 to 94°]", "O1": "1 Ti at 1.93 Å, 2 Zn at 1.99 and 2.49 Å and 1 W at 2.06 Å", "O2": "2 Zn at 1.94 and 2.35 Å, 1 Ti at 2.02 Å and 1 W at 2.02 Å"}, "shortest_distances_of_other_pairs_Å": {"Zn–Ti": 3.03, "Zn–W": 3.06, "Zn–Zn": 3.68, "Ti–W": 3.75}, "lowest_mixture_of_other_formulas": [{"formula": "Zn2Ti3O8", "space_group": "P4_332", "share_of_atoms": 0.433, "formation_energy_eV_per_atom": -2.825, "structure_is_from": "the Materials Project"}, {"formula": "ZnWO4", "space_group": "P2/c", "share_of_atoms": 0.4, "formation_energy_eV_per_atom": -2.089, "structure_is_from": "the Materials Project"}, {"formula": "ZnO", "space_group": "P6_3mc", "share_of_atoms": 0.133, "formation_energy_eV_per_atom": -1.71, "structure_is_from": "the Materials Project"}, {"formula": "W", "share_of_atoms": 0.033}], "energy_above_that_mixture_meV_per_atom": 81}, "notes_on_the_results": {"notes": ["DFT reaches this structure both by itself and after a learned potential has taken the relaxation's first steps. No distortion of lower symmetry was looked for, except any that an order of spins or orbitals brings, so the crystal may be unstable against one.", "Through its 6 O, Zn1 shares a face with 1 Ti, edges with 3 W, and corners with 6 Zn (Zn–O–Zn 117 to 119°) and 3 Ti. Through its 6 O, Zn2 shares a face with 1 W, edges with 3 Ti, and corners with 6 Zn (Zn–O–Zn 117 to 119°) and 3 W. Through its 6 O, Ti shares a face with 1 Zn, edges with 3 Zn, and corners with 3 Zn and 6 W. Through its 6 O, W shares a face with 1 Zn, edges with 3 Zn, and corners with 3 Zn and 6 Ti.", "Another structure of this formula, one from the Materials Project in space group P2_1/c, lies 19 meV per atom above the crystal.", "The lowest calculated mixture of competing phases rests on the fitted energy of W, with which that metal's compounds are usually off by 0.1 eV for each of its atoms, and seldom by over 0.3. Alloys and other metal-rich compounds of W are left out in r²SCAN+U, and one of them might lower the mixture.", "Occupations of the d shells' natural orbitals, out of 1 for each spin, with U = 1.4 eV on Ti and 3 eV on W: Ti, 0.29 × 2, 0.17, 0.16 × 2 in both spins; W, majority 0.96 × 2, 0.33 × 2, 0.24 and minority 0.31 × 2, 0.20, 0.15 × 2.", "The electrons with a U may settle in several states, and this is the lowest that a search found in this cell."]}, "run_times": {"relaxation_and_ground_state": ["The learned potential PET-MAD, first guess at the structure, which DFT may not use (10 atoms): 12 s on 4 vCPUs (Intel Xeon).", "r²SCAN+U single point, 9 runs (spin-polarised): from 11 s (20 atoms, 32 k-points, light settings) to 35 s (10 atoms, 7×7×7 k-mesh) on 4 vCPUs (AMD EPYC), summing to 2.5 min.", "r²SCAN+U single point, 6 runs (spin-polarised): from 12 s (10 atoms, 8×8×8 k-mesh) to 21 s (20 atoms, 108 k-points, light settings) on 16 vCPUs (AMD EPYC), summing to 92 s.", "r²SCAN+U search for the lowest filling of the orbitals, 3 runs (spin-polarised, light settings): from 11 s (20 atoms, 16 k-points) to 54 s (10 atoms, 3×3×3 k-mesh) on 4 vCPUs (AMD EPYC), summing to 1.7 min.", "r²SCAN+U relaxation, 2 runs (10 atoms, spin-polarised): 8 s (98 k-points, 2 steps) and 20 s (7×7×7 k-mesh, 8 steps) on 16 vCPUs (AMD EPYC).", "r²SCAN+U relaxation (10 atoms, 4×4×4 k-mesh, spin-polarised, 6 steps): 20 s on 4 vCPUs (AMD EPYC).", "r²SCAN+U single point (10 atoms, 6×6×6 k-mesh, light settings): 15 s on 4 vCPUs (AMD EPYC).", "r²SCAN+U single point with band energies, 2 runs (20 atoms, 196 k-points, spin-polarised): 19 s (bands at 17 k-points) and 23 s (bands at 47 k-points) on 16 vCPUs (AMD EPYC).", "r²SCAN+U single point with band energies (20 atoms, 32 k-points, bands at 8 k-points, spin-polarised): 21 s on 4 vCPUs (AMD EPYC).", "r²SCAN+U+SOC single point with band energies (20 atoms, 32 k-points, bands at 8 k-points): 19 s on 16 vCPUs (AMD EPYC).", "Together these used 70 vCPU-minutes."]}}